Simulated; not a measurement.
{"formula": "Y2ScPdO", "space_group": "P4/mmm", "property": "Bader charges", "method": {"name": "r²SCAN, with Bader's analysis of the density", "program": "our DFT code", "known_error": "In our tests on over 100 crystals, our DFT code's and VASP's mean charges of an element differed by 0.01 e in the median, and by about 0.3 e at most, in perchlorates, where our DFT code's match a calculation with all the electrons."}, "notes": ["A Bader charge is not an oxidation state: in a salt it's usually smaller, and in an alloy it also counts how the atoms share the space.", "Our own script averages the atoms' charges, and gives any maximum of the density on a bond between two like atoms of a non-metal or metalloid to those atoms.", "Electrons between the atoms, as in an electride, count as an atom's unless the density has a maximum there."], "values": {"mean_charges_e": {"Y": 1.5, "Sc": 1.28, "Pd": -2.71, "O": -1.58}, "mean_basin_volumes_Å3": {"Y": 16.6, "Sc": 13.4, "Pd": 37.5, "O": 12.1}}, "structure": {"cell": {"a": 4.8, "c": 4.176}, "sites": [["Y", "2e", 0, 0.5, 0.5], ["Sc", "1a", 0, 0, 0], ["Pd", "1c", 0.5, 0.5, 0], ["O", "1b", 0, 0, 0.5]], "relaxed_in": "r²SCAN", "starting_structure": "a calculated one from the Alexandria database"}, "ground_state": {"method": "r²SCAN", "program": "our DFT code", "energy_above_hull_meV_per_atom": 119, "magnetic_order": "none"}, "run_times": {"this_property": ["Our DFT code, r²SCAN single point with Bader charges (5 atoms, 896 k-points): 7 s on 4 vCPUs (AMD EPYC)."]}}